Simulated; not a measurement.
{"formula": "Mn3CrTe4", "space_group": "P-3m1", "property": "relaxed structure and formation energy", "method": {"name": "r²SCAN", "program": "dft", "known_error": "On magnetic metals in our tests, it missed measured formation enthalpies by 0.08 eV per atom and volumes by 2% on average. Its competing phases and elements may have used any of our builds. Put on one zero, their energies agreed within 0.13 meV per atom in nine of ten, but about one magnetic run in fifty ended in another state."}, "notes": ["A learned potential took the relaxation's first steps, and DFT finished it. No distortion of lower symmetry was looked for, except any that an order of spins or orbitals brings, so the crystal may be unstable against one.", "The values with spin–orbit coupling rest on a further run, with no atom moved and the spins started along c. All the others leave it out.", "The hull is built from a list of measured and predicted phases of these elements, in the same method. Most of those were relaxed by a learned potential and then loosely by DFT, which in a few left the potential's cell as it was.", "In our tests the cohesive energies of 22 transition metals missed by 0.4 eV per atom on average, and a compound carries its elements' errors in proportion.", "The states at the Fermi level are averaged over about 0.1 eV.", "A label such as Mn1 counts that element's sites, in the structure's order.", "Our list of phases has no other structure of this formula, so none was compared.", "The relaxed crystal is itself among the listed phases, one from the Materials Project.", "r²SCAN can give a metal moments that are too large, or that the real one lacks, and can choose the wrong order.", "r²SCAN's large moments on Mn made several metals' volumes over 5% too large in our tests.", "r²SCAN puts the magnetic metals Cr, Fe and Co too low in energy beside many of their compounds, so this crystal's energy above the hull may be too high."], "structure": {"cell": {"a": 4.117, "c": 13.09}, "sites": [["Mn", "1a", 0, 0, 0], ["Mn", "2c", 0, 0, 0.2528], ["Cr", "1b", 0, 0, 0.5], ["Te", "2d", "1/3", "2/3", 0.1263], ["Te", "2d", "1/3", "2/3", 0.6207]], "relaxed_in": "r²SCAN", "before_relaxation": {"source": "a calculated one from the Materials Project", "space_group": "P-3m1", "cell": {"a": 4.216, "c": 12.061}, "sites": [["Mn", "1a", 0, 0, 0], ["Mn", "2c", 0, 0, 0.2447], ["Cr", "1b", 0, 0, 0.5], ["Te", "2d", "1/3", "2/3", 0.1259], ["Te", "2d", "1/3", "2/3", 0.6226]]}}, "values": {"formation_energy_eV_per_atom": -0.479, "energy_above_hull_meV_per_atom": 77, "cohesive_energy_eV_per_atom": 3.26, "band_gap_eV": 0.0, "states_at_fermi_level_per_eV_per_atom": 0.51, "unenhanced_sommerfeld_coefficient_mJ_per_K2_per_mol_of_atoms": 1.2, "density_g_per_cm3": 6.28, "volume_Å3_per_atom": 24.02, "magnetic_order": "ferrimagnetic", "kind_of_order_is_decided_in_this_method": true, "net_moment_μB_per_formula_unit": 1.0, "formation_energy_with_spin_orbit_eV_per_atom": -0.469, "band_gap_with_spin_orbit_eV": 0.0, "states_at_fermi_level_with_spin_orbit_per_eV_per_atom": 0.51, "dimensions_of_bonding": 3, "is_polar": false, "nearest_neighbours_Å": {"Cr–Te": 2.85, "Mn–Te": 2.9}, "neighbours": {"Mn1": "6 Te at 2.90 Å and 2 Mn at 3.31 Å [MnTe₆ octahedron]", "Mn2": "6 Te at 2.90 Å, 1 Cr at 3.24 Å and 1 Mn at 3.31 Å [MnTe₆ octahedron]", "Cr": "6 Te at 2.85 Å and 2 Mn at 3.24 Å [CrTe₆ octahedron]", "Te1": "6 Mn at 2.90 Å", "Te2": "3 Cr at 2.85 Å and 3 Mn at 2.90 Å"}, "lowest_mixture_of_other_formulas": [{"formula": "MnTe", "space_group": "P4/nmm", "share_of_atoms": 0.75, "formation_energy_eV_per_atom": -0.607, "structure_is_from": "our own calculations"}, {"formula": "Cr3Te4", "space_group": "C2/m", "share_of_atoms": 0.219, "formation_energy_eV_per_atom": -0.462, "structure_is_from": "the Materials Project"}, {"formula": "Cr", "share_of_atoms": 0.031}], "energy_above_that_mixture_meV_per_atom": 77}, "notes_on_the_results": {"notes": ["Through its 6 Te, Mn1 shares faces with 2 Mn, edges with 6 Mn, and corners with 12 Mn (Mn–Te–Mn 132°). Through its 6 Te, Mn2 shares faces with 1 Mn and 1 Cr, edges with 6 Mn, and corners with 6 Mn (Mn–Te–Mn 132°) and 6 Cr. Through its 6 Te, Cr shares faces with 2 Mn, edges with 6 Cr, and corners with 12 Mn.", "The formation energy is relative to antiferromagnetic δ-Mn (lower in r²SCAN than its usual form), antiferromagnetic bcc Cr and trigonal Te.", "The MnTe in the mixture lies 49 meV per atom below its usual form, which is in space group P6_3/mmc (COD 1537607)."]}, "run_times": {"relaxation_and_ground_state": ["The learned potential PET-OMat, first guess at the structure, which DFT may not use (8 atoms): 6 s on 4 vCPUs (AMD EPYC).", "r²SCAN single point, 13 runs (8 atoms, spin-polarised): from 8 s (72 k-points) to 21 s (400 k-points, light settings) on 4 vCPUs (AMD EPYC), summing to 3.5 min.", "r²SCAN single point, 10 runs (spin-polarised): from 10 s (16 atoms, 144 k-points, light settings) to 49 s (16 atoms, 200 k-points, light settings) on 16 vCPUs (AMD EPYC), summing to 4.0 min.", "r²SCAN relaxation, 5 runs (spin-polarised): from 12 s (8 atoms, 225 k-points, 4 steps) to 21 s (16 atoms, 100 k-points, 5 steps) on 16 vCPUs (AMD EPYC), summing to 85 s.", "r²SCAN single point with band energies, 3 runs (8 atoms, 576 k-points, spin-polarised): from 12 s (bands at 45 k-points) to 18 s (bands at 146 k-points) on 16 vCPUs (AMD EPYC), summing to 45 s.", "r²SCAN single point with density of states (8 atoms, 144 k-points, 1,152-point k-mesh for the density of states, spin-polarised): 12 s on 16 vCPUs (AMD EPYC).", "r²SCAN+SOC single point with density of states (8 atoms, 144 k-points, 1,152-point k-mesh for the density of states): 28 s on 16 vCPUs (AMD EPYC).", "Together these used 2.1 vCPU-hours."]}}